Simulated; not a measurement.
{"formula": "Ge2ON2", "space_group": "Cmc2_1", "property": "point defect", "of": {"defect": "F on O's site"}, "method": {"name": "HSE06 supercell at one k-point, with the atoms held where r²SCAN left them after a search in PBEsol, and corrected for its size", "program": "VASP 6.6.1, with our DFT code for the band gap and the permittivities, and pydefect 0.10.1 for the correction", "known_error": "Twenty donors' levels were 0.13 eV from measured ones on average, but the eight deeper than 0.1 eV were 0.3 off and the worst 1.2."}, "notes": ["Charges from +1 to −3 were calculated, in a supercell of 60 atoms whose images lie 9.8 Å apart. There, at one mean-value k-point, away from Γ, VASP relaxed 19 defect structures with PBEsol, and then, with r²SCAN, the best at each charge that the defect held. A relaxation stops, often at its first step in the second functional, once it is predicted to gain under 4 meV more in the first or 8 meV in the second, and that gain is counted. One that runs out of steps may have up to 50 meV left. The size correction (after Kumagai and Oba) uses a static permittivity of 6.6 to 7.6 by axis.", "Only the nearest neighbours are listed, so longer bonds may be left out.", "The remaining notes are on the crystal's structure and ground state.", "The gap in r²SCAN is typically 20 to 30% too narrow, by our tests."], "caution": "Some of these results are doubtful; see the notes after them.", "structure": {"cell": {"a": 9.33, "b": 5.775, "c": 5.124}, "sites": [["Ge", "8b", 0.1751, 0.1542, 0], ["O", "4a", 0, 0.2404, 0.0817], ["N", "8b", 0.2083, 0.1283, 0.6508]], "relaxed_in": "r²SCAN", "starting_structure": "a measured one from the Crystallography Open Database"}, "values": {"host_band_gap_eV": 4.43, "stable_charges": [1, -1], "transition_levels": [{"charges": "+1/-1", "above_valence_band_eV": 3.17, "below_conduction_band_eV": 1.26}]}, "ground_state": {"method": "r²SCAN", "program": "our DFT code", "energy_above_hull_meV_per_atom": 4, "magnetic_order": "none"}, "notes_on_the_results": {"notes": ["VASP then ran HSE06 on four of the defect's structures and on the perfect cell, with the atoms held. Those are the states that were stable in r²SCAN or might become so, and the hybrid hasn't tested any other charge. The valence-band top is the perfect cell's highest level, moved by r²SCAN's step from its k-point to the true top, and the gap of 4.4 eV is HSE06's by our DFT code.", "As the Fermi level rises through the gap, the defect's charge goes from +1 to −1. (+1/−1) lies 3.17 eV above the valence-band top and 1.26 eV below the conduction-band bottom. It takes more than one electron at once (negative U), and there the charge 0 lies 0.83 eV higher.", "Counting from the valence-band top, the study from r²SCAN's energies, in the same gap, has (+1/−1) at 3.04 eV.", "At a charge of +1, it has 2 Ge at 1.92 Å, where O had 2 Ge at 1.76 Å. At a charge of −1, it has 4 Ge at 2.21 to 2.49 Å and 4 N at 2.60 to 2.69 Å, where O had 2 Ge at 1.76 Å, and lies 1.5 Å off the site.", "HSE06 often makes so wide a gap too narrow, by a few tenths of an eV or, in the widest, by over 2 eV, so levels may lie further from one edge or both than is given, and one just inside the true gap may be missed.", "The remaining notes are on the crystal's structure and ground state.", "Only estimates put some other structures of this formula higher, so one may still be lower. They rest partly on a stored DFT result in VASP's r²SCAN, shifted by a fit to the scale of our DFT code's r²SCAN, and partly on structures that a learned potential relaxed, and DFT didn't."]}, "run_times": {"this_property": ["Our DFT code, r²SCAN single point (10 atoms, 72 k-points): 11 s on 4 vCPUs (AMD EPYC).", "Our DFT code, HSE06 single point with band energies (10 atoms, 48 k-points, bands at 2 k-points): 41 s on 16 vCPUs (AMD EPYC).", "Our DFT code, r²SCAN single point with band energies (10 atoms, 180 k-points, bands at 4 k-points): 15 s on 4 vCPUs (AMD EPYC).", "Our DFT code, r²SCAN DFPT Γ-point phonons, permittivity and Born charges with their ground state (10 atoms, 72 k-points, further k-points of its own for the field's response): 11 s on 16 vCPUs (AMD EPYC).", "pydefect, finite-size charge corrections, 25 runs: 2 to 3 s each on 4 vCPUs, summing to 52 s.", "Its runs, timed or not, include those on the perfect crystal, and the semilocal search for the defect's structures."]}}